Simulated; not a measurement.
{"formula": "Mn2SiO4", "space_group": "Pnma", "property": "relaxed structure and ground state", "method": {"name": "LAK", "program": "VASP 6.6.1", "in_general": "The crystal is relaxed with density functional theory in VASP, a plane-wave PAW code, using LAK, a meta-GGA functional, with spin. DFT starts from a learned potential's guess (PET-MAD or PET-OMat) where that lies near the starting structure, and from the starting structure too where the guess goes far. A few collinear magnetic orders are tried wherever a moment survives, and the relaxation keeps the starting symmetry unless such an order lowers it. All this is at 0 K, for perfectly ordered crystals, without zero-point energy, spin–orbit coupling, a Hubbard U or long-range dispersion forces. VASP gives the energies, forces and stresses, and our own optimiser moves the atoms and the cell, with the stress corrected for the finite cutoff."}, "structure": {"cell": {"a": 10.637, "b": 6.286, "c": 4.916}, "sites": [["Mn", "4a", 0, 0, 0], ["Mn", "4c", 0.2182, 0.25, 0.4871], ["Si", "4c", 0.4029, 0.25, 0.9272], ["O", "4c", 0.0457, 0.25, 0.7101], ["O", "4c", 0.4058, 0.25, 0.2565], ["O", "8d", 0.1638, 0.5419, 0.2872]], "relaxed_in": "LAK", "starting_structure": "a measured one from the Crystallography Open Database", "before_relaxation": {"space_group": "Pnma", "cell": {"a": 10.6, "b": 6.258, "c": 4.903}, "sites": [["Mn", "4a", 0, 0, 0], ["Mn", "4c", 0.2197, 0.25, 0.488], ["Si", "4c", 0.4034, 0.25, 0.9275], ["O", "4c", 0.044, 0.25, 0.711], ["O", "4c", 0.4069, 0.25, 0.2577], ["O", "8d", 0.1636, 0.5417, 0.2874]]}}, "values": {"volume_Å3_per_atom": 11.74, "density_g_per_cm3": 4.08, "formation_energy_eV_per_atom": -2.502, "band_gap_eV": 2.48, "least_direct_gap_eV": 2.48, "magnetic_order": "antiferromagnetic", "net_spin_moment_μB_per_formula_unit": 0.0, "largest_atomic_spin_moment_μB": 4.25}, "measured": ["Measured at an unlisted temperature: a = 10.600 Å, b = 6.258 Å and c = 4.903 Å (Yamazaki and Toraya, Journal of Applied Crystallography, 1999; COD 9015849). The relaxed volume is 1.1% larger. In the measured cell, the relaxed fractional coordinates put every atom within 0.02 Å of its measured place."], "notes_on_the_results": {"notes": ["Relaxed Mn₂SiO₄: space group Pnma, 28 atoms in the primitive cell, 11.74 Å³ per atom, 4.08 g/cm³", "Neighbours: Mn1 has 6 O (2 at 2.18, 2 at 2.22 and 2 at 2.26 Å) [MnO₆ octahedron, angles 71 to 109°]. Mn2 has 6 O at 2.14 to 2.34 Å [MnO₆ octahedron, angles 68 to 116°]. Si has 4 O (1 at 1.62, 2 at 1.64 and 1 at 1.66 Å) [SiO₄ tetrahedron, angles 103 to 115°]. O1 has 1 Si at 1.66 Å and 3 Mn (1 at 2.14 and 2 at 2.18 Å). O2 has 1 Si at 1.62 Å and 3 Mn (2 at 2.22 and 1 at 2.29 Å). O3 has 1 Si at 1.64 Å and 3 Mn (1 at 2.16, 1 at 2.26 and 1 at 2.34 Å). The shortest Mn–Si distance is 2.82 Å, Mn–Mn 3.14 Å and Si–Si 3.83 Å.", "Formation energy: −2.502 eV per atom, from antiferromagnetic δ-Mn (space group Im-3m, not its usual form), Si (space group Fd-3m) and O₂ molecules.", "Magnetism: antiferromagnetic, with no net moment. Spins are parallel out to 3.38 Å, and opposed in all of the Mn1–Mn2 pairs at 3.69 Å and in all at 3.77 Å. The spins form alternating (001) layers, 2.5 Å apart. The moments within atomic spheres, whose radii are about 0.4 of each atom's shortest bond and so grow with it, are Mn1 ±4.25, Mn2 ±4.22, O1 ±0.04, O2 ±0.09, O3 ±0.03 μB.", "This is the lowest state found from 34 collinear starts. On the structure relaxed from parallel spins, rougher runs with fewer k-points give the states these energies in meV per Mn, by the share of pairs that are opposed: this order (none of Mn1–Mn1 at 3.15 Å and all of Mn1–Mn2 at 3.70 Å), −27; half of Mn1–Mn1 at 3.15 Å and 3/4 of Mn1–Mn2 at 3.70 Å, −23; all of Mn1–Mn1 at 3.15 Å, half of Mn1–Mn2 at 3.70 Å, all of Mn1–Mn1 at 5.84 Å and all at 5.88 Å, −22; parallel, 0. With each relaxed and with the full k-points, this state lies 28 meV per Mn below parallel spins. The list leaves out further states, from −22 up.", "Band gap (LAK): 2.48 eV, direct, at Γ. The valence bands are as high at the zone-boundary point k = (0.5, 0, 0), to within 0.01 eV. Here k is in the reciprocal axes of the conventional cell."]}, "run_times": {"this_calculation": ["The learned potential PET-OMat, first guess at the structure, which DFT may not use (28 atoms): 11 s on 4 vCPUs (Intel Xeon).", "VASP, LAK single point, 21 runs (28 atoms, spin-polarised, light settings): from 8.6 min to 15 min (both of those: 18 k-points) on 4 vCPUs, summing to 4.1 h.", "VASP, LAK single point, 17 runs (spin-polarised): from 3.8 min (28 atoms, 18 k-points, light settings) to 21 min (28 atoms, 72 k-points) on 16 vCPUs, summing to 2.2 h.", "The learned potential PET-OMat, finite-difference Hessian to precondition DFT's relaxation, 3 runs (28 atoms): 9 to 12 s each on 4 vCPUs, summing to 31 s.", "VASP, LAK relaxation, 3 runs (28 atoms, 18 k-points, spin-polarised, 3 steps): 13 to 25 min each on 16 vCPUs, summing to 57 min.", "VASP, LAK single point with band energies (28 atoms, 72 k-points, bands at 109 k-points, spin-polarised): 27 min on 32 vCPUs (Intel Xeon).", "Together these used 81 vCPU-hours."]}}